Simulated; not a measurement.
{"formula": "Hf2TiNiPd3As4", "space_group": "Pm", "property": "Bader charges", "method": {"name": "r²SCAN, with Bader's analysis of the density", "program": "our DFT code", "known_error": "In our tests on over 100 crystals, our DFT code's and VASP's mean charges of an element differed by 0.01 e in the median, and by about 0.3 e at most, in perchlorates, where our DFT code's match a calculation with all the electrons."}, "notes": ["Sites are numbered by element in the order of the structure's list, and are given only where an element's atoms differ by 0.05 e or more.", "A Bader charge is not an oxidation state: in a salt it's usually smaller, and in an alloy it also counts how the atoms share the space.", "Our own script averages the atoms' charges, and gives any maximum of the density on a bond between two like atoms of a non-metal or metalloid to those atoms.", "Electrons between the atoms, as in an electride, count as an atom's unless the density has a maximum there.", "The values leave out spin–orbit coupling."], "structure": {"cell": {"a": 6.47, "b": 3.849, "c": 7.542, "beta": 90.18}, "sites": [["Hf", "1a", 0, 0, 0], ["Hf", "1b", 0.4277, 0.5, 0.5038], ["Ti", "1a", 0.508, 0, 0.1267], ["Ni", "1b", 0.3329, 0.5, 0.871], ["Pd", "1a", 0.1193, 0, 0.3803], ["Pd", "1a", 0.5924, 0, 0.7562], ["Pd", "1b", 0.8206, 0.5, 0.2579], ["As", "1a", 0.1972, 0, 0.703], ["As", "1a", 0.712, 0, 0.4397], ["As", "1b", 0.2338, 0.5, 0.173], ["As", "1b", 0.7141, 0.5, 0.9386]], "relaxed_in": "r²SCAN", "starting_structure": "a calculated one from the Open Quantum Materials Database"}, "values": {"mean_charges_e": {"Hf": 1.75, "Ti": 1.44, "Ni": -0.14, "Pd": -0.46, "As": -0.85}, "charges_of_unlike_sites_e": {"Hf1": 1.71, "Hf2": 1.79, "Pd1": -0.44, "Pd2": -0.47, "Pd3": -0.49, "As1": -0.69, "As2": -0.75, "As3": -1.12, "As4": -0.86}, "mean_basin_volumes_Å3": {"Hf": 13.6, "Ti": 10.6, "Ni": 12.9, "Pd": 18.1, "As": 20.7}}, "ground_state": {"method": "r²SCAN", "program": "our DFT code", "energy_above_hull_meV_per_atom": 23, "magnetic_order": "none"}, "run_times": {"this_property": ["Our DFT code, r²SCAN single point with Bader charges (11 atoms, 480 k-points): 39 s on 16 vCPUs (AMD EPYC)."]}}